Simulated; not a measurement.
{"formula": "Ba6AgBi2I3", "space_group": "C2/m", "property": "electric field gradients and quadrupole couplings", "method": {"name": "r²SCAN+rVV10", "program": "dft", "known_error": "In our tests on 74 crystals, none a known magnet or with a U, 83 quadrupole couplings lay typically 10% from the measured ones, but small ones can be far off, and in four salts with nearly degenerate d orbitals Fe's Mössbauer splittings were mostly 1.6 to 3 times too large."}, "notes": ["The gradients are for atoms at rest. Vzz is the tensor's principal value of largest size. A coupling is the size of eQVzz/h, for the isotope's tabulated quadrupole moment Q (Stone, IAEA, INDC(NDS)-0833, 2021, and for Bi arXiv:2503.19488). A site's number counts its element's sites in the structure's order. The gradients are calculated with harder PAW data than usual, which can change the gradients at elements other than Bi by about a tenth.", "Spin–orbit coupling is left out, which can move the gradients at and beside Bi and I. In our tests it moved some heavy elements' by next to nothing, and Bi's in Bi₂Se₃ by over half.", "The gradients are those of the magnetic state, whose order, uneven filling of the orbitals or slight distortion can give a site a gradient or an asymmetry that the structure's symmetry forbids. Where it makes a site's atoms differ, the largest is given. An NQR line leaves out the hyperfine field of that order, which would split it.", "The remaining notes are on the crystal's structure and ground state.", "r²SCAN+rVV10 can give a metal moments that are too large, or that the real one lacks, and can choose the wrong order."], "caution": "Some of these results are doubtful; see the notes after them.", "values": {"sites": {"Ba1": {"Vzz_1e21_V_per_m2": 4.74, "asymmetry": 0.37, "isotope": "137Ba", "quadrupole_coupling_size_MHz": 27.0, "highest_NQR_line_MHz": 13.8}, "Ba2": {"Vzz_1e21_V_per_m2": 3.16, "asymmetry": 0.08, "isotope": "137Ba", "quadrupole_coupling_size_MHz": 18.1, "highest_NQR_line_MHz": 9.04}, "Ba3": {"Vzz_1e21_V_per_m2": -3.41, "asymmetry": 0.14, "isotope": "137Ba", "quadrupole_coupling_size_MHz": 19.5, "highest_NQR_line_MHz": 9.76}, "Ag": {"Vzz_1e21_V_per_m2": 12.6, "asymmetry": 0.69}, "Bi": {"Vzz_1e21_V_per_m2": 7.87, "asymmetry": 0.91, "Vzz_axis": "at 60° to its shortest bond (to Ba)", "isotope": "209Bi", "quadrupole_coupling_size_MHz": 80.3, "highest_NQR_line_MHz": 12.4}, "I1": {"Vzz_1e21_V_per_m2": -4.2, "asymmetry": 0.1, "isotope": "127I", "quadrupole_coupling_size_MHz": 69.8, "highest_NQR_line_MHz": 20.9}, "I2": {"Vzz_1e21_V_per_m2": -2.92, "asymmetry": 0.21, "isotope": "127I", "quadrupole_coupling_size_MHz": 48.6, "highest_NQR_line_MHz": 14.5}}}, "structure": {"cell": {"a": 21.927, "b": 5.02, "c": 10.066, "beta": 105.21}, "sites": [["Ba", "4i", 0.1571, 0, 0.0896], ["Ba", "4i", 0.1731, 0, 0.5685], ["Ba", "4i", 0.4998, 0, 0.7653], ["Ag", "2a", 0, 0, 0], ["Bi", "4i", 0.338, 0, 0.6736], ["I", "2c", 0, 0, 0.5], ["I", "4i", 0.3283, 0, 0.1668]], "relaxed_in": "r²SCAN+rVV10", "starting_structure": "a calculated one from the Alexandria database"}, "ground_state": {"method": "r²SCAN+rVV10", "program": "dft", "energy_above_hull_meV_per_atom": 42, "magnetic_order": "ferromagnetic", "kind_of_order_is_decided_in_this_method": false}, "notes_on_the_results": {"notes": ["By Löwdin's projections, Bi's p orbital along the axis of Vzz holds 1.34 electrons, and the two across it 1.33 each on average. These counts move charge from anions to cations, so they compare only between sites with like neighbours, and to about 0.03 electron. In our tests an imbalance of under 0.2 electron followed the gradient poorly.", "At Ba1, Ba2, Ba3, Ag, I1 and I2, a coarser mesh of k-points may change the gradient by up to a quarter, or by 0.04 × 10²¹ V/m² where it is small.", "Where the asymmetry is near 1, Vzz's sign and axis say little.", "The remaining notes are on the crystal's structure and ground state.", "The magnetic order is undecided, since a rougher run with opposed spins, which are slight within the atomic spheres, ended near or below parallel spins and wasn't followed up."]}, "run_times": {"this_property": ["r²SCAN+rVV10 single point with electric field gradients, 2 runs (12 atoms, spin-polarised, 800 eV cutoff): 2.3 min (200 k-points) and 5.6 min (405 k-points) on 16 vCPUs (AMD EPYC).", "r²SCAN+rVV10 single point (12 atoms, 200 k-points, spin-polarised): 2.5 min on 16 vCPUs (Intel Xeon).", "Together these used 2.8 vCPU-hours."]}}